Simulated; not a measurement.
{"formula": "BiAlO3", "space_group": "Pmc2_1", "property": "Seebeck coefficient against doping and temperature", "of": {"carriers": "holes"}, "method": {"name": "Boltzmann equation at a constant relaxation time, on r²SCAN's bands with spin–orbit coupling", "program": "The DFT code and BoltzTraP2 26.3.1", "known_error": "In our only tests with gaps over 1 eV in r²SCAN, on three oxides and TiCoSb, whose gaps reach 2.2 eV, it fell short of all 14 measured coefficients, typically by a third."}, "notes": ["BoltzTraP2 interpolated the bands from 235 k-points that symmetry leaves distinct, and misses further points near the edges by about 2 meV.", "Each mass is that of one parabolic band with as many holes and the same conductivity or Seebeck coefficient.", "The values without an axis are for grains of all orientations side by side.", "While one sign of carrier conducts, the coefficient depends on how the relaxation time changes with energy, and not on its length. The second set of values has scattering in proportion to the density of states, which in doped crystals missed measurements by more, nearly always falling short, and sometimes had the wrong sign.", "Doping only moves the Fermi level in the static crystal's bands, which is crude at 10²¹ per cm³. Phonon drag and polarons are left out, and whether the crystal can be so doped or so heated isn't calculated.", "The remaining notes are on the crystal's structure and ground state.", "With spin–orbit coupling a gap in r²SCAN is usually too narrow, so it needn't be nearer the real one than the gap without."], "caution": "The crystal's structure or ground state is in some doubt; see the notes after the results.", "structure": {"cell": {"a": 3.637, "b": 5.593, "c": 5.75}, "sites": [["Bi", "2a", 0, 0.1952, 0], ["Al", "2b", 0.5, 0.2953, 0.4372], ["O", "2a", 0, 0.2381, 0.3819], ["O", "2b", 0.5, 0.0222, 0.6247], ["O", "2b", 0.5, 0.4635, 0.144]], "relaxed_in": "r²SCAN", "starting_structure": "a calculated one from the Alexandria database"}, "values": {"net_doping_per_cm3": [1e+18, 1e+19, 1e+20, 1e+21], "seebeck_coefficient_microvolt_per_K": {"300 K": [469, 273, 106, 69], "600 K": [578, 382, 204, 120], "900 K": [678, 481, 295, 164]}, "seebeck_coefficient_with_scattering_by_density_of_states_microvolt_per_K": {"300 K": [421, 227, 64, -34], "600 K": [503, 306, 120, -12], "900 K": [566, 368, 177, 23]}, "seebeck_coefficient_by_axis_microvolt_per_K": {"a": {"300 K": [472, 275, 105, 84], "600 K": [584, 388, 211, 132], "900 K": [688, 491, 305, 169]}, "b": {"300 K": [472, 277, 109, 58], "600 K": [579, 382, 202, 109], "900 K": [674, 477, 290, 158]}, "c": {"300 K": [462, 268, 104, 53], "600 K": [569, 373, 194, 108], "900 K": [666, 470, 284, 161]}}, "conductivity_over_relaxation_time_1e18_per_ohm_m_s": {"300 K": [0.031, 0.31, 3.0, 19], "600 K": [0.028, 0.28, 2.6, 18], "900 K": [0.022, 0.22, 2.1, 16]}, "conductivity_over_relaxation_time_by_axis_1e18_per_ohm_m_s": {"a": {"300 K": [0.039, 0.39, 3.8, 27], "600 K": [0.035, 0.35, 3.4, 26], "900 K": [0.029, 0.29, 2.8, 23]}, "b": {"300 K": [0.026, 0.26, 2.5, 16], "600 K": [0.023, 0.23, 2.2, 15], "900 K": [0.018, 0.18, 1.7, 13]}, "c": {"300 K": [0.03, 0.29, 2.7, 15], "600 K": [0.025, 0.25, 2.3, 14], "900 K": [0.019, 0.19, 1.8, 13]}}, "fermi_level_below_the_valence_band_top_eV": {"300 K": [-0.08, -0.01, 0.08, 0.28], "600 K": [-0.21, -0.09, 0.05, 0.25], "900 K": [-0.39, -0.21, -0.03, 0.2]}, "conductivity_mass_in_electron_masses": {"300 K": [0.9, 0.9, 0.93, 1.5], "600 K": [1.0, 1.0, 1.1, 1.6], "900 K": [1.3, 1.3, 1.3, 1.8]}, "seebeck_mass_in_electron_masses": {"300 K": [0.83, 0.82, 0.83, 2.4], "600 K": [0.96, 0.97, 1.1, 2.2], "900 K": [1.4, 1.4, 1.5, 2.3]}, "highest_power_factor_over_relaxation_time_1e10_W_per_m_K2_s": {"300 K": 9.0, "600 K": 26, "900 K": 43}, "doping_at_that_power_factor_per_cm3": {"300 K": 1e+21, "600 K": 1e+21, "900 K": 1e+21}, "seebeck_coefficient_at_that_power_factor_microvolt_per_K": {"300 K": 69, "600 K": 120, "900 K": 164}, "with_a_coefficient_of_at_least_100_microvolt_per_K": {"highest_power_factor_over_relaxation_time_1e10_W_per_m_K2_s": {"300 K": 3.5}, "doping_at_that_power_factor_per_cm3": {"300 K": 6e+19}, "seebeck_coefficient_at_that_power_factor_microvolt_per_K": {"300 K": 136}}, "gap_of_these_bands_eV": 2.66}, "ground_state": {"method": "r²SCAN", "program": "dft", "energy_above_hull_meV_per_atom": 59, "magnetic_order": "none"}, "notes_on_the_results": {"notes": ["The bands have a gap of 2.66 eV, against a gap of 2.99 eV without spin–orbit coupling.", "Within 0.3 eV of their top, the valence bands have maxima at the zone-boundary point k = (0.5, 0, 0) (one valley) and at a point near k = (0, 0.31, 0) (2 valleys, 0.25 eV lower). Here k is in the reciprocal axes of the conventional cell. Valleys with a barrier of under 15 meV between them count as one.", "The highest power factor is sought among the dopings of 10¹⁷ to 10²¹ per cm³ that give the coefficient the carriers' own sign, and leave the Fermi level within 0.5 eV of the gap. At 300, 600 and 900 K it is still rising at one of those limits. At 300 K its coefficient is under 100 μV/K in size, so the carriers' own conduction of heat would leave a poor thermoelectric.", "The remaining notes are on the crystal's structure and ground state.", "Another structure of this formula, one built by analogy with a form of BiGaO₃, in space group Pcca, lies 13 meV per atom below the crystal.", "Another structure of this formula, a measured one (COD 4002369) in space group R3c, lies 6 meV per atom below the crystal.", "Without spin–orbit coupling, a wide gap in r²SCAN of an oxide of Bi is typically within about 10% of the measured edge of absorption."]}, "run_times": {"this_property": ["r²SCAN+SOC single point with band energies, 3 runs (10 atoms, 72 k-points): from 9 s (bands at 70 k-points) to 24 s (bands at 127 k-points) on 16 vCPUs (Intel Xeon), summing to 48 s.", "r²SCAN+SOC single point with band energies (10 atoms, 72 k-points, bands at 9 k-points): 25 s on 4 vCPUs (Intel Xeon).", "BoltzTraP2, band interpolation and Boltzmann transport (10 atoms, 14 bands, 235 irreducible k-points): 23 s on 4 vCPUs (AMD EPYC).", "BoltzTraP2, band interpolation and search for valleys (10 atoms, 14 bands, 235 irreducible k-points): 14 s on 4 vCPUs (AMD EPYC).", "Together these used 17 vCPU-minutes."]}}